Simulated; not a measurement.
{"formula": "CuC2NH2Br", "space_group": "P-1", "property": "surface energy and band edges", "of": {"face": "(1 1 -1)", "termination": "Cu, with NH at 0.49 Å beneath it as cut"}, "method": {"name": "r²SCAN+rVV10 on a slab, with HSE06 for the band edges that are marked so", "program": "dft", "known_error": "In our tests on ten faces, ionisation energies were on average 0.4 eV off in HSE06 and 0.8 in r²SCAN, and up to 1.1 and 1.7 too low (MgO), and seven faces' affinities 0.3 and 0.4 eV off on average, and up to 0.9 and 1.2; the surface energy is untested."}, "notes": ["Layers, chains or molecules can stay where the learned potential left them, with forces under the limit, so the outer atoms' moves are unsure.", "The cut breaks 3.4 Cu–Br (2.48 Å) bonds per nm², besides 1.7 Cu–Cu (2.62 Å) contacts, for the two new faces together.", "The slab is bare and stoichiometric. A learned potential (PET-OMat) chose its cut and starting positions, from which r²SCAN+rVV10 relaxed it, with its middle held. A reconstruction may have been missed.", "The remaining notes are on the crystal's structure and ground state.", "r²SCAN binds monovalent Cu in halides too weakly against divalent Cu and the metal, by 0.3 to 0.5 eV for each Cu atom in our tests against measurement. So it makes the real CuCl, CuBr and CuI unstable, and halides with less Cu too stable.", "r²SCAN+rVV10 puts Cu's and Ag's filled d levels too high, so such a compound's gap is typically 0.6 to 1.1 eV too narrow, and can close."], "values": {"surface_energy_J_per_m2": 0.17, "ionisation_energy_eV": 5.02, "electron_affinity_eV": 3.98, "ionisation_energy_hse06_eV": 5.73, "electron_affinity_hse06_eV": 3.66, "gap_at_face_eV": 1.03, "tensile_surface_stress_averaged_over_directions_N_per_m": -0.1, "outer_atoms_move_out_from_slab_middle_A": {"Cu": -0.7}}, "structure": {"cell": {"a": 3.772, "b": 6.897, "c": 7.734, "alpha": 109.03, "beta": 99.26, "gamma": 95.76}, "sites": [["Cu", "2i", 0.1986, 0.443, 0.3728], ["C", "2i", 0.1148, 0.8262, 0.0098], ["C", "2i", 0.1887, 0.0068, 0.1643], ["N", "2i", 0.0746, 0.1826, 0.1561], ["H", "2i", 0.2102, 0.6857, 0.0181], ["H", "2i", 0.3403, 0.0117, 0.2976], ["Br", "2i", 0.2698, 0.3325, 0.6508]], "relaxed_in": "r²SCAN+rVV10", "starting_structure": "a measured one from the Crystallography Open Database", "slab": {"atoms": 84, "thickness_A": 18.9, "surface_cell": {"a": 8.19, "b": 8.04, "gamma": 116.7}}}, "ground_state": {"method": "r²SCAN+rVV10", "program": "dft", "energy_above_hull_meV_per_atom": 209, "magnetic_order": "none"}, "run_times": {"this_property": ["The learned potential PET-OMat, first guess at the structure, which DFT may not use (14 atoms): 11 s on 4 vCPUs (AMD EPYC).", "The learned potential PET-OMat, screening and relaxations of candidate slabs, 3 runs (at most 128 atoms): from 3.4 min (1 face) to 11 min (13 faces) on 16 vCPUs (AMD EPYC), summing to 18 min.", "r²SCAN+rVV10 relaxation in a fixed cell, 6 runs (cell with vacuum): from 13 s (28 atoms, 10 k-points, 8 steps) to 60 s (84 atoms, 9 k-points, 9 steps) on 16 vCPUs (AMD EPYC), summing to 3.4 min.", "r²SCAN+rVV10 single point, 10 runs: from 6 s (14 atoms, 192 k-points) to 22 s (84 atoms, 9 k-points, cell with vacuum) on 16 vCPUs (AMD EPYC), summing to 2.0 min.", "r²SCAN+rVV10 single point, 2 runs (14 atoms): 12 s (72 k-points) and 15 s (63 k-points) on 4 vCPUs (Intel Xeon).", "r²SCAN+rVV10 single point with band energies, 4 runs: from 7 s (14 atoms, 96 k-points, bands at 1 k-point) to 44 s (84 atoms, 9 k-points, bands at 20 k-points, cell with vacuum) on 16 vCPUs (AMD EPYC), summing to 1.8 min.", "r²SCAN+rVV10 single point with band energies (14 atoms, 48 k-points, bands at 1 k-point): 12 s on 4 vCPUs (Intel Xeon).", "HSE06 single point with band energies (14 atoms, 96 k-points, bands at 5 k-points): 28 s on 16 vCPUs (AMD EPYC).", "HSE06 single point, 3 runs (cell with vacuum): from 30 s (28 atoms, 10 k-points) to 41 s (56 atoms, 4 k-points) on 16 vCPUs (AMD EPYC), summing to 1.8 min.", "Together these used 7.4 vCPU-hours.", "These runs were for 3 cuts of its faces together."]}}